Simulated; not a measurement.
{"formula": "CuSe", "space_group": "P6_3/mmc", "property": "the band gap in LAK, TASK, mTASK or HLE17, semilocal stand-ins for a hybrid", "method": {"name": "a meta-GGA made for gaps, starting from the crystal as relaxed in r²SCAN", "program": "VASP 6.6.1", "settings": {"functional": "mTASK"}, "run_in": "mTASK", "in_general": "Each meta-GGA is self-consistent on the ground state's structure and magnetic order, without spin–orbit coupling. Against measured gaps, our mean signed errors for s–p semiconductors and for insulators over 4.5 eV were: TASK +0.1 and −0.5 eV, mTASK +0.4 and +0.5, LAK −0.2 and −2.4, HLE17 −0.3 and −1.7, and r²SCAN −0.6 and −2.5. All were low for oxides with empty d shells, and TASK averaged −0.7 in oxides and fluorides. VASP gives the levels, and our own scripts find the band edges. Any check in GPAW calls Libxc through a wrapper of our own for LAK and HLE17, and makes some of its PAW files afresh."}, "structure": {"cell": {"a": 3.985, "c": 17.352}, "sites": [["Cu", "2c", "1/3", "2/3", 0.25], ["Cu", "4f", "1/3", "2/3", 0.6078], ["Se", "2d", "1/3", "2/3", 0.75], ["Se", "4e", 0, 0, 0.0693]], "relaxed_in": "r²SCAN", "starting_structure": "a calculated one from the Materials Project"}, "values": {"band_gap_in_mTASK_in_eV": 0, "excess_of_the_least_direct_gap_over_the_band_gap_in_mTASK_in_eV": null}, "notes_on_the_results": {"notes": ["Band gap in mTASK, by VASP, on the structure that r²SCAN gave: none, so it is a metal. It was run without spin, as the ground state has no moments, so a gap that needs moments, as a Mott insulator's does, would be missed.", "Band gap in r²SCAN itself, by our DFT code in the ground state: none, so it is a metal."]}, "run_times": {"this_calculation": ["VASP, mTASK ground state and band-edge search (12 atoms, 128 k-points): 9.0 min on 16 vCPUs (Intel Xeon)."]}}